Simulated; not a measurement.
{"material": "amorphous SiO₂/largely crystalline HfO₂ with an oxide layer of 75% Sr and 25% Ti", "family": "dipole layers between amorphous silica and largely crystalline hafnia", "design": {"dopant": "Ti", "codopant": "Sr", "share": 75}, "added_cations_1e14_per_cm2": {"Sr": 5.44, "Ti": 1.81}, "method": "Learned potentials made this structure. NEP89 quenched the two films, and PET-MAD relaxed them, and then, with every mass set to 25 u, melted the middle of the stack at 5000 K, held it at 3200 K for 4.5 ps, cooled it to 1400 K in 9 ps and then to 100 K, and relaxed it. r²SCAN at 500 eV (PAW, Γ point, dipole correction) then relaxed it for up to 12 steps, towards 0.12 eV/Å. Atoms tagged 0 stayed where the potentials put them, and those tagged 2 moved as one body. The undoped stacks' and crystalline oxides' values were calculated beforehand in the DFT code, with the same PAW files. A threshold shift is the vacuum step of a blank, which is the same stack with a layer of HfO₂, less this stack's.", "check_against_measurements": "This method missed its check: for six elements, differences between mean shifts were 0.32 V off, where 0.25 was allowed and predicting no change gives 0.44. That supports a large change's direction, and not its size. The other quantities are unchecked. Measured with Sr alone, in other stacks: the most negative of five caps of unknown dose (Kirsch et al., Applied Physics Letters, 2008), whose shifts were 0.25 to 0.6 V in size (Sivasubramani et al., VLSI Symposium 2007). Measured with Ti alone, in other stacks: about +0.25 V for 1 nm of its oxide (Maeng et al., Applied Physics Letters 96, 082905, 2010).", "limits": "There is no silicon channel, gate metal or fixed charge, and the layer was put at the interface by hand. The potentials have no explicit long-range electrostatics. PET-MAD's energies favour large dipoles more than r²SCAN's do, so it probably exaggerates differences between layers. The slab's free faces can set its gap. The melt's height is fixed by an assumed volume for each oxide, which the added thickness mostly repeats.", "note": "This is one small glass. Its step scatters from glass to glass by 0.6 to 1.2 V, depending on the layer, so only the mean of many is a prediction. A state's shares are as the DFT code divides it among the atoms, and another division would give other shares.", "zero_of_the_shifts": "The blank only adds HfO₂ to HfO₂, which should shift nothing, yet its vacuum step lies 0.26 ± 0.05 V from that of the stack with no layer, for an unknown cause. So the zero of these shifts is unsure by about that much, and those from the blank were mostly more negative than the measured ones.", "threshold_shift_of_all_cells_V": {"mean": -0.927, "standard_error": 0.08, "cells": 128, "mean_from_the_stack_with_no_layer": -0.662}, "r2SCAN": {"vacuum_step_hafnia_less_silica_eV": 0.272, "slab_gap_eV": 3.845, "highest_filled_state_shares": {"Si": 0.0, "O": 0.94, "Hf": 0.03, "Sr": 0.02, "Ti": 0.01}, "lowest_empty_state_shares": {"Si": 0.02, "O": 0.21, "Hf": 0.03, "Sr": 0.01, "Ti": 0.73}, "threshold_shift_V": -2.184, "largest_force_left_eV_per_angstrom": 0.079, "dopants": {"Sr": {"effective_coordination_number": 5.29, "oxygen_bond_angstrom": 2.517, "share_of_its_oxygens_on_Si": 0.68, "share_of_its_oxygens_on_Hf": 0.28}, "Ti": {"effective_coordination_number": 4.13, "oxygen_bond_angstrom": 1.866, "share_of_its_oxygens_on_Si": 0.6, "share_of_its_oxygens_on_Hf": 0.2}}, "Si_O_Si_bridges": 43, "oxygens_on_one_Si": 11, "O_O_bonds": 0}, "structure_from_the_learned_potentials": {"cell_angstrom": [10.5, 10.5, 29.0], "elements": "Si Si O O O O Si Si O Si Si Si O O Si O O O O O Si Si Si O Si Si O O Si Si O Si O O O O O Si Si O O O O O O O O O O O Si O Si O O O Si O O O Si O O O O O O O O Si Si O O O O O O O O Hf Hf O Hf Hf O O Hf O O Hf Hf O O O Hf O O O O O O O Hf O O Hf Hf Hf Hf O O Hf Hf O O O Hf Hf O O O O O O Hf O O Hf Hf O O O O Hf O O Hf O O O Hf O Hf O O O O O O Sr Sr O O O O Sr Ti Ti Sr O Sr Sr", "tags": "010100010111011111010101011000001110111100011011101101011010000110011010122222112222222112211212121211111112222112212221112122121212211111221111111111111111111111", "positions_angstrom": [[0.085, 1.847, 6.266], [1.028, 8.082, 9.29], [5.733, 1.923, 8.929], [10.141, 1.674, 12.217], [9.48, 2.924, 5.635], [9.494, 8.159, 6.206], [8.336, 3.964, 6.262], [0.822, 8.206, 12.266], [6.788, 7.422, 5.976], [3.163, 3.457, 11.435], [6.883, 2.111, 10.018], [4.108, 1.511, 13.738], [6.843, 3.628, 5.687], [3.81, 7.487, 11.905], [5.189, 7.505, 11.026], [3.439, 4.969, 11.92], [5.722, 6.028, 10.635], [1.547, 8.857, 13.525], [8.656, 5.58, 6.158], [9.758, 8.496, 12.42], [0.212, 9.227, 6.557], [10.467, 3.148, 11.675], [4.4, 2.756, 8.534], [9.878, 4.333, 12.615], [8.275, 7.118, 6.638], [8.745, 7.075, 9.71], [1.169, 8.876, 10.718], [4.267, 8.167, 5.195], [3.259, 9.254, 5.945], [3.869, 7.798, 8.313], [1.657, 8.867, 5.834], [5.261, 3.991, 5.948], [7.667, 1.817, 13.876], [8.309, 5.758, 10.493], [1.335, 6.654, 12.125], [4.216, 2.88, 5.323], [6.195, 8.343, 11.954], [6.939, 0.746, 12.917], [6.952, 5.07, 11.094], [3.674, 3.234, 9.901], [1.594, 2.156, 5.717], [10.28, 0.24, 6.07], [2.362, 7.375, 8.741], [4.783, 8.15, 9.591], [2.784, 0.69, 13.919], [8.092, 7.309, 8.258], [8.282, 1.575, 9.294], [4.062, 2.604, 12.502], [6.874, 3.672, 10.299], [3.715, 9.208, 7.516], [8.058, 2.665, 15.252], [8.239, 8.348, 10.584], [5.203, 6.975, 5.874], [6.976, 4.849, 12.653], [8.313, 3.641, 7.842], [7.903, 9.952, 12.79], [7.931, 8.358, 12.29], [0.012, 2.103, 7.868], [10.353, 6.996, 9.482], [4.516, 6.73, 7.314], [3.172, 1.799, 5.994], [5.078, 5.465, 5.248], [3.427, 1.845, 7.605], [1.6, 3.198, 11.536], [9.956, 3.342, 10.086], [3.462, 0.288, 5.438], [4.916, 3.97, 7.561], [6.99, 10.067, 15.579], [6.834, 1.265, 11.37], [9.313, 2.744, 8.736], [2.865, 6.317, 12.602], [0.502, 9.185, 8.176], [5.638, 2.486, 20.052], [4.375, 4.263, 21.992], [1.899, 2.507, 23.75], [4.708, 6.012, 23.804], [9.958, 2.505, 23.805], [1.899, 6.01, 23.751], [8.257, 0.647, 18.12], [9.663, 5.869, 18.681], [3.265, 9.509, 22.277], [7.148, 9.511, 23.749], [5.853, 7.758, 23.379], [0.601, 4.255, 23.38], [4.375, 0.76, 21.993], [1.847, 7.76, 21.791], [0.6, 7.756, 23.378], [4.742, 2.165, 15.077], [3.118, 4.312, 18.122], [0.604, 0.756, 23.38], [8.516, 9.508, 22.277], [8.267, 4.404, 18.104], [5.812, 7.971, 17.974], [9.628, 0.757, 21.992], [4.276, 2.568, 18.589], [7.098, 7.756, 21.792], [0.195, 1.203, 18.591], [1.899, 9.508, 23.75], [0.607, 9.325, 19.491], [7.149, 6.011, 23.751], [5.852, 6.068, 19.642], [3.038, 9.422, 20.082], [6.88, 4.257, 19.624], [0.202, 3.982, 18.535], [2.76, 2.55, 20.107], [1.792, 7.614, 19.558], [1.824, 4.423, 19.675], [3.264, 6.012, 22.277], [5.85, 0.758, 23.379], [4.707, 9.509, 23.804], [7.145, 2.508, 23.749], [4.363, 9.471, 18.277], [9.61, 9.625, 18.171], [9.958, 6.006, 23.802], [1.848, 4.259, 21.794], [5.344, 6.148, 16.183], [8.514, 2.506, 22.278], [8.515, 6.007, 22.277], [4.705, 2.512, 23.805], [8.282, 9.541, 20.143], [3.073, 6.025, 20.124], [0.648, 7.012, 17.928], [9.625, 4.254, 21.993], [8.252, 2.524, 19.993], [3.265, 2.511, 22.277], [7.097, 0.758, 21.793], [9.524, 2.332, 15.909], [5.85, 4.26, 23.38], [9.246, 2.521, 18.003], [7.095, 4.26, 21.794], [8.283, 6.008, 20.181], [1.848, 0.761, 21.792], [9.626, 7.758, 21.99], [6.998, 7.85, 19.639], [8.546, 7.742, 18.194], [5.752, 9.572, 19.854], [6.933, 0.746, 19.685], [3.101, 0.794, 18.258], [4.376, 7.761, 21.99], [9.958, 9.506, 23.804], [1.75, 0.572, 19.67], [0.517, 5.998, 20.168], [4.637, 6.04, 17.973], [5.582, 0.9, 18.035], [9.67, 6.159, 14.99], [7.885, 7.159, 13.383], [3.223, 7.712, 18.031], [7.029, 2.291, 16.418], [3.108, 6.384, 14.169], [1.091, 7.375, 15.636], [0.372, 0.505, 14.464], [4.434, 9.896, 16.28], [5.555, 4.082, 18.087], [7.876, 4.235, 14.902], [10.285, 9.464, 16.37], [7.371, 7.672, 15.959], [5.85, 0.72, 16.12], [8.766, 5.383, 13.709], [5.278, 4.556, 14.482], [5.377, 0.447, 13.333], [9.61, 10.489, 10.713], [3.976, 8.922, 14.086]]}, "structure_after_r2SCAN": {"cell_angstrom": [10.5, 10.5, 29.0], "elements": "Si Si O O O O Si Si O Si Si Si O O Si O O O O O Si Si Si O Si Si O O Si Si O Si O O O O O Si Si O O O O O O O O O O O Si O Si O O O Si O O O Si O O O O O O O O Si Si O O O O O O O O Hf Hf O Hf Hf O O Hf O O Hf Hf O O O Hf O O O O O O O Hf O O Hf Hf Hf Hf O O Hf Hf O O O Hf Hf O O O O O O Hf O O Hf Hf O O O O Hf O O Hf O O O Hf O Hf O O O O O O Sr Sr O O O O Sr Ti Ti Sr O Sr Sr", "tags": "010100010111011111010101011000001110111100011011101101011010000110011010122222112222222112211212121211111112222112212221112122121212211111221111111111111111111111", "positions_angstrom": [[0.085, 1.847, 6.266], [1.025, 8.071, 9.273], [5.733, 1.923, 8.929], [10.16, 1.619, 12.152], [9.48, 2.924, 5.635], [9.494, 8.159, 6.206], [8.336, 3.964, 6.262], [0.845, 8.148, 12.212], [6.788, 7.422, 5.976], [3.179, 3.407, 11.418], [6.899, 2.08, 9.999], [4.157, 1.454, 13.69], [6.843, 3.628, 5.687], [3.83, 7.424, 11.816], [5.226, 7.474, 10.978], [3.476, 4.912, 11.886], [5.773, 6.009, 10.559], [1.588, 8.809, 13.443], [8.656, 5.58, 6.158], [9.778, 8.387, 12.352], [0.212, 9.227, 6.557], [10.49, 3.102, 11.651], [4.4, 2.756, 8.534], [9.914, 4.282, 12.59], [8.275, 7.118, 6.638], [8.76, 7.039, 9.693], [1.175, 8.862, 10.69], [4.267, 8.167, 5.195], [3.259, 9.254, 5.945], [3.869, 7.798, 8.313], [1.657, 8.867, 5.834], [5.261, 3.991, 5.948], [7.727, 1.831, 13.749], [8.355, 5.711, 10.469], [1.365, 6.6, 12.047], [4.216, 2.88, 5.323], [6.208, 8.302, 11.941], [7.005, 0.701, 12.868], [6.983, 5.041, 11.058], [3.656, 3.226, 9.874], [1.594, 2.156, 5.717], [10.28, 0.24, 6.07], [2.362, 7.375, 8.741], [4.813, 8.153, 9.563], [2.854, 0.598, 13.816], [8.092, 7.309, 8.258], [8.293, 1.558, 9.26], [4.101, 2.536, 12.441], [6.914, 3.638, 10.281], [3.715, 9.208, 7.516], [8.134, 2.63, 15.152], [8.231, 8.304, 10.552], [5.203, 6.975, 5.874], [6.976, 4.819, 12.611], [8.313, 3.641, 7.842], [7.966, 9.916, 12.684], [7.963, 8.311, 12.252], [0.012, 2.103, 7.868], [10.363, 6.972, 9.44], [4.516, 6.73, 7.314], [3.172, 1.799, 5.994], [5.078, 5.465, 5.248], [3.427, 1.845, 7.605], [1.62, 3.151, 11.532], [9.97, 3.337, 10.073], [3.462, 0.288, 5.438], [4.916, 3.97, 7.561], [7.185, 10.012, 15.333], [6.846, 1.196, 11.316], [9.313, 2.744, 8.736], [2.894, 6.267, 12.533], [0.502, 9.185, 8.176], [5.892, 2.394, 19.801], [4.645, 4.177, 21.778], [2.168, 2.422, 23.536], [4.977, 5.927, 23.59], [10.227, 2.42, 23.591], [2.168, 5.924, 23.537], [8.482, 0.568, 17.91], [9.892, 5.777, 18.491], [3.534, 9.424, 22.063], [7.417, 9.425, 23.535], [6.122, 7.673, 23.165], [0.871, 4.169, 23.166], [4.645, 0.675, 21.779], [2.117, 7.674, 21.578], [0.87, 7.67, 23.164], [4.74, 2.112, 15.042], [3.32, 4.222, 17.886], [0.873, 0.67, 23.166], [8.785, 9.423, 22.063], [8.489, 4.311, 17.903], [6.003, 7.883, 17.828], [9.897, 0.671, 21.778], [4.52, 2.479, 18.344], [7.367, 7.67, 21.578], [0.433, 1.119, 18.402], [2.168, 9.422, 23.536], [0.852, 9.259, 19.315], [7.419, 5.926, 23.538], [6.089, 5.986, 19.472], [3.288, 9.353, 19.879], [7.105, 4.182, 19.417], [0.439, 3.896, 18.348], [3.035, 2.464, 19.88], [2.007, 7.538, 19.371], [2.07, 4.33, 19.467], [3.534, 5.926, 22.063], [6.12, 0.673, 23.166], [4.976, 9.423, 23.59], [7.415, 2.422, 23.535], [4.585, 9.383, 18.134], [9.83, 9.54, 18.029], [10.228, 5.921, 23.588], [2.117, 4.173, 21.58], [5.428, 6.128, 16.026], [8.784, 2.42, 22.064], [8.784, 5.921, 22.063], [4.974, 2.426, 23.591], [8.538, 9.46, 19.929], [3.33, 5.934, 19.882], [0.832, 6.969, 17.763], [9.895, 4.169, 21.779], [8.511, 2.435, 19.786], [3.534, 2.425, 22.063], [7.367, 0.672, 21.579], [9.618, 2.295, 15.746], [6.119, 4.174, 23.167], [9.492, 2.439, 17.866], [7.364, 4.175, 21.58], [8.526, 5.923, 19.972], [2.117, 0.675, 21.578], [9.895, 7.672, 21.776], [7.231, 7.76, 19.453], [8.747, 7.664, 18.0], [5.995, 9.486, 19.698], [7.166, 0.651, 19.48], [3.31, 0.709, 18.024], [4.646, 7.675, 21.776], [10.227, 9.421, 23.59], [1.997, 0.501, 19.464], [0.764, 5.904, 19.968], [4.802, 5.972, 17.847], [5.789, 0.747, 17.853], [9.724, 6.12, 14.913], [7.902, 7.108, 13.328], [3.41, 7.65, 17.844], [7.089, 2.205, 16.273], [3.143, 6.341, 14.094], [1.204, 7.316, 15.497], [0.476, 0.479, 14.417], [4.646, 9.769, 16.107], [5.761, 4.039, 17.895], [7.926, 4.203, 14.844], [10.5, 9.402, 16.224], [7.474, 7.614, 15.826], [6.0, 0.604, 15.927], [8.798, 5.347, 13.66], [5.328, 4.475, 14.437], [5.454, 0.414, 13.318], [9.605, 10.446, 10.67], [4.056, 8.845, 13.975]]}, "run_times": ["melt and quench of 2 cells with the learned potential PET-MAD, 64 runs (162 atoms): 2,042 to 5,028 s each on 4 vCPUs (AMD EPYC, Intel Xeon).", "r²SCAN relaxation, 128 runs (162 atoms): 118 to 1,230 s each on 16 vCPUs (AMD EPYC, Intel Xeon).", "HSE06 single point, 4 runs (162 atoms): 370 to 527 s each on 16 vCPUs (AMD EPYC)."]}